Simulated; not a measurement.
{"formula": "Ag2InAlO4", "space_group": "P-3m1", "property": "point defect", "of": {"defect": "Si on Al's site"}, "method": {"name": "HSE06 supercell at one k-point, with the atoms held where r²SCAN left them after a search in PBEsol, and corrected for its size", "program": "VASP 6.6.1, with our DFT code for the band gap and the permittivities, and pydefect 0.10.1 for the correction"}, "notes": ["Charges from +1 to −1 were calculated, in a supercell of 96 atoms whose images lie 10.6 Å apart. There, at one mean-value k-point, away from Γ, VASP relaxed nine defect structures with PBEsol, and then, with r²SCAN, the best at each charge that the defect held. A relaxation stops, often at its first step in the second functional, once it is predicted to gain under 4 meV more in the first or 8 meV in the second, and that gain is counted. One that runs out of steps may have up to 50 meV left. The size correction (after Kumagai and Oba) uses a static permittivity of 7.8 to 10.8 by axis.", "Only the nearest neighbours are listed, so longer bonds may be left out.", "A shallow level's depth isn't the hybrid's own, since the model takes its mass and permittivity from the study in r²SCAN.", "The remaining notes are on the crystal's structure and ground state.", "r²SCAN puts Cu's and Ag's filled d levels too high, so such a compound's gap is typically 0.8 to 1.5 eV too narrow, and can close."], "caution": "Some of these results are doubtful; see the notes after them.", "values": {"host_band_gap_eV": 2.04, "stable_charges": [1, 0], "transition_levels": [{"charges": "+1/0", "above_valence_band_eV": 1.99, "below_conduction_band_eV": 0.06, "kind": "shallow donor"}]}, "structure": {"cell": {"a": 3.071, "c": 12.557}, "sites": [["Ag", "2d", "1/3", "2/3", 0.2604], ["In", "1a", 0, 0, 0], ["Al", "1b", 0, 0, 0.5], ["O", "2d", "1/3", "2/3", 0.094], ["O", "2d", "1/3", "2/3", 0.4279]], "relaxed_in": "r²SCAN", "starting_structure": "a calculated one from the Open Quantum Materials Database"}, "ground_state": {"method": "r²SCAN", "program": "our DFT code", "energy_above_hull_meV_per_atom": 96, "magnetic_order": "none"}, "notes_on_the_results": {"notes": ["VASP then ran HSE06 on two of the defect's structures and on the perfect cell, with the atoms held. Those are the states that were stable in r²SCAN or might become so, and the hybrid hasn't tested any other charge. The valence-band top is the perfect cell's highest level, moved by r²SCAN's step from its k-point to the true top, and the gap of 2.0 eV is HSE06's by our DFT code.", "As the Fermi level rises through the gap, the defect's charge goes from +1 to 0. (+1/0) is shallow: no deeper state of its electron was found, and a hydrogen-like model with a calculated band mass of 0.39 free-electron masses binds it by roughly 0.057 eV. No negative state was found to be stable in the gap.", "Counting from the valence-band top, the study from r²SCAN's energies, in the same gap, has (+1/0) shallow, about 0.057 eV from the conduction-band bottom by a hydrogen-like model.", "At a charge of +1, it has 6 O at 1.87 Å, where Al had 6 O at 1.99 Å.", "In HSE06 some of the charge is in a band at a charge of 0, so that state is left out.", "At a charge of −1 the extra electrons spread widely from each of the search's usual starting structures that settled in PBEsol, whose conduction band lies too low. So three distorted starting structures were relaxed again at a k-point where that band lies 0.79 eV higher. None gave a settled structure with those electrons localised in the gap. A DX centre isn't ruled out.", "These further numbers aren't settled. A state at a charge of 0 isn't counted, since some of the charge is in a band. If it is counted, then by HSE06's own states, at +1 and 0, (+1/0) lies 0.19 eV inside the conduction band. The energy of so spread an electron depends on the cell. At its one k-point, the perfect crystal's lowest empty level lies 0.48 eV above the conduction-band bottom, and the electron gains up to 0.11 eV by exchange with itself."], "on_the_method": {"known_error": "Twenty donors' levels were 0.13 eV from measured ones on average, but the eight deeper than 0.1 eV were 0.3 off and the worst 1.2."}}, "run_times": {"this_property": ["Our DFT code, r²SCAN single point (8 atoms, 144 k-points): 8 s on 4 vCPUs (Intel Xeon).", "Our DFT code, HSE06 single point with band energies (8 atoms, 225 k-points, bands at 2 k-points): 27 s on 16 vCPUs (AMD EPYC).", "Our DFT code, r²SCAN single point with band energies (8 atoms, 225 k-points, bands at 4 k-points): 9 s on 4 vCPUs (Intel Xeon).", "Our DFT code, r²SCAN DFPT Γ-point phonons, permittivity and Born charges with their ground state (8 atoms, 225 k-points, further k-points of its own for the field's response): 31 s on 16 vCPUs (AMD EPYC).", "pydefect, finite-size charge corrections, 9 runs: 2 to 3 s each on 4 vCPUs, summing to 22 s.", "Its runs, timed or not, include those on the perfect crystal, and the semilocal search for the defect's structures."]}}